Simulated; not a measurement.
{"formula": "MnIBr", "space_group": "P2_1/c", "property": "effective masses", "method": {"name": "r²SCAN+U+rVV10 without spin–orbit coupling or phonons, as the bare bands' conductivity masses, averaged over each edge's carriers at 300 K", "program": "The DFT code and BoltzTraP2 26.3.1", "known_error": "We have no test on magnets, whose masses depend strongly on the functional and the U."}, "notes": ["The layers lie in the bc plane.", "A carrier's mass is the harmonic mean over directions.", "The distance to the next band is the least at one k-point, among the states within 0.1 eV of the edge.", "Spin–orbit coupling on its heavy atoms can change the masses markedly.", "The moments are held in their order, which a real crystal may have lost at 300 K. Another order, even of nearly the same energy, can halve or double a heavy mass.", "Values are capped at 50 mₑ. A heavier mass is only rough, and the interpolation's noise can make it far too light.", "These masses can depend strongly on the U, and with the same U two codes differed by a quarter in one of our tests. Real carriers in such a crystal may hop as small polarons, which are left out.", "The remaining notes are on the crystal's structure and ground state.", "In our tests on five chlorides and bromides, the gap in r²SCAN with a U was up to 1.5 eV too narrow.", "r²SCAN+U+rVV10 can choose the wrong magnetic order, or give one to a crystal that really has none."], "values": {"electron_mass_mₑ": 1.4, "electron_masses_by_direction_mₑ": {"along c": 0.92, "along b": 0.98, "normal to the bc plane": "over 50"}, "electron_mass_within_layers_mₑ": 0.95, "electron_density_of_states_mass_mₑ": 5.0, "effective_density_of_conduction_states_at_300_K_per_cm3": 2.8e+20, "distance_to_the_next_conduction_band_of_its_spin_eV": 0.0, "hole_mass_mₑ": 2.2, "hole_masses_by_direction_mₑ": {"along c": 1.2, "along b": 1.9, "normal to the bc plane": "over 50"}, "hole_mass_within_layers_mₑ": 1.5, "hole_density_of_states_mass_mₑ": 3.5, "effective_density_of_valence_states_at_300_K_per_cm3": 1.6e+20, "distance_to_the_next_valence_band_of_its_spin_eV": 0.0}, "structure": {"cell": {"a": 6.682, "b": 7.987, "c": 6.942, "beta": 92.1}, "sites": [["Mn", "4e", 0.0013, 0.1248, 0.2436], ["I", "4e", 0.2588, 0.1214, 0.5915], ["Br", "4e", 0.2182, 0.6288, 0.5914]], "relaxed_in": "r²SCAN+U+rVV10 (U = 1.7 eV on Mn)", "starting_structure": "a calculated one from the Alexandria database"}, "ground_state": {"method": "r²SCAN+U+rVV10", "program": "dft", "energy_above_hull_meV_per_atom": 8, "magnetic_order": "antiferromagnetic"}, "notes_on_the_results": {"notes": ["Electrons: 0.92 mₑ along c, 0.98 along b and over 100 normal to the bc plane, with a harmonic mean of 1.42. Within the layers the mass runs from 0.92 mₑ along c to 0.98 along b, with a harmonic mean of 0.95. Their density-of-states mass, with all bands and valleys, is 5.05 mₑ. Two bands of one spin meet at the edge, to within 5 meV.", "Holes: 1.21 mₑ along c, 1.86 along b and 190 normal to the bc plane, with a harmonic mean of 2.19. Within the layers the mass runs from 1.21 mₑ along c to 1.86 along b, with a harmonic mean of 1.47. Their density-of-states mass, with all bands and valleys, is 3.49 mₑ. At the edge's own wavevector, the next band of its spin lies 0.08 eV lower. Among the states within 0.1 eV of the edge, that vertical distance falls to zero.", "The magnetic cell is twice as large as the crystal's primitive cell. That folds the bands, so the next band can be the same one, brought from another wavevector."]}, "run_times": {"this_property": ["r²SCAN+U+rVV10 single point with band energies, 9 runs (24 atoms, 60 k-points, spin-polarised): from 16 s (bands at 1 k-point) to 6.1 min (bands at 160 k-points) on 16 vCPUs, summing to 22 min.", "BoltzTraP2, band interpolation and Boltzmann transport (24 atoms, 20 bands, 710 irreducible k-points): 18 s on 4 vCPUs (AMD EPYC).", "Together these used 5.9 vCPU-hours."]}}